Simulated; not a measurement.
{"formula": "SeO2", "space_group": "Pmc2_1", "property": "surface energy and band edges", "of": {"face": "(0 1 0)", "termination": "O, with SeO (out of SeO3) at 1.56 Å, 2 O (out of SeO3) at 2.05 Å, Se at 2.18 Å, O at 2.57 Å, Se at 3.29 Å, 2 O at 3.42 Å and SeO at 3.92 Å beneath it as cut"}, "method": {"name": "r²SCAN+rVV10 on a slab, with HSE06 for the band edges that are marked so", "program": "dft", "known_error": "In our tests on ten faces, ionisation energies were on average 0.4 eV off in HSE06 and 0.8 in r²SCAN, and up to 1.1 and 1.7 too low (MgO), and seven faces' affinities 0.3 and 0.4 eV off on average, and up to 0.9 and 1.2; the surface energy is untested."}, "notes": ["The band edges are the crystal's own, and leave out the face's states in the gap.", "Layers, chains or molecules can stay where the learned potential left them, with forces under the limit, so the outer atoms' moves are unsure.", "The cut isn't flat, but goes round some atoms.", "The cut breaks no bond between nearest neighbours.", "The slab is bare and stoichiometric. A learned potential (PET-OMat) chose its cut and starting positions, from which r²SCAN+rVV10 relaxed it, with its middle held. A reconstruction may have been missed.", "The remaining notes are on the crystal's structure and ground state.", "A crystal with this formula and space group has been made, but this one began from another, predicted structure, and needn't have the same arrangement of atoms.", "The gap in r²SCAN+rVV10 is typically 20 to 30% too narrow, by our tests."], "caution": "Some of these results are doubtful; see the notes after them.", "values": {"surface_energy_J_per_m2": 0.54, "ionisation_energy_eV": 8.69, "electron_affinity_eV": 4.62, "ionisation_energy_hse06_eV": 9.44, "electron_affinity_hse06_eV": 4.32, "gap_at_face_eV": 3.19, "filled_surface_states_above_valence_top_eV": 0.68, "empty_surface_states_below_conduction_bottom_eV": 0.2, "tensile_surface_stress_averaged_over_directions_N_per_m": -0.3, "outer_atoms_move_out_from_slab_middle_A": {"O": 0.02}}, "structure": {"cell": {"a": 5.081, "b": 4.496, "c": 14.603}, "sites": [["Se", "2a", 0, -0.0423, 0], ["Se", "2a", 0, 0.5254, 0.2521], ["Se", "2b", 0.5, 0.0875, 0.8103], ["Se", "2b", 0.5, 0.335, 0.0629], ["O", "2a", 0, 0.1737, 0.2781], ["O", "2a", 0, 0.3976, 0.52], ["O", "2b", 0.5, -0.0574, 0.9124], ["O", "2b", 0.5, 0.5252, 0.6658], ["O", "4c", 0.249, 0.0593, 0.0831], ["O", "4c", 0.2502, 0.6367, 0.3327]], "relaxed_in": "r²SCAN+rVV10", "starting_structure": "a calculated one from the Alexandria database", "slab": {"atoms": 120, "thickness_A": 22.5, "surface_cell": {"a": 5.08, "b": 14.6, "gamma": 90.0}}}, "ground_state": {"method": "r²SCAN+rVV10", "program": "dft", "energy_above_hull_meV_per_atom": 0, "magnetic_order": "none"}, "notes_on_the_results": {"notes": ["The surface stress isn't converged with thickness: a thinner slab gives -0.6 N/m.", "Another cut of this face gives 0.57 J/m².", "The remaining notes are on the crystal's structure and ground state.", "The crystal's relaxation moved far from the starting structure."]}, "run_times": {"this_property": ["The learned potential PET-OMat, first guess at the structure, which DFT may not use (24 atoms): 15 s on 4 vCPUs (AMD EPYC).", "The learned potential PET-OMat, screening and relaxations of candidate slabs, 4 runs (at most 128 atoms): from 3.0 min (1 face) to 17 min (13 faces) on 16 vCPUs (AMD EPYC), summing to 28 min.", "r²SCAN+rVV10 single point, 22 runs: from 19 s (24 atoms, 112 k-points) to 12 min (120 atoms, 52 k-points, cell with vacuum) on 16 vCPUs, summing to 41 min.", "r²SCAN+rVV10 single point, 4 runs (24 atoms): from 41 s (48 k-points) to 48 s (60 k-points) on 4 vCPUs (Intel Xeon), summing to 3.0 min.", "r²SCAN+rVV10 relaxation in a fixed cell, 6 runs (8 k-points, cell with vacuum): from 44 s (72 atoms, 7 steps) to 4.5 min (120 atoms, 9 steps) on 16 vCPUs, summing to 16 min.", "r²SCAN+rVV10 single point with band energies, 2 runs (120 atoms, 8 k-points, cell with vacuum): 2.4 min (bands at 22 k-points) and 12 min (bands at 18 k-points) on 16 vCPUs.", "r²SCAN+rVV10 single point with band energies, 2 runs (24 atoms, bands at 1 k-point): 22 s (18 k-points) and 30 s (30 k-points) on 4 vCPUs (Intel Xeon).", "HSE06 single point with band energies (24 atoms, 18 k-points, bands at 6 k-points): 20 s on 16 vCPUs (AMD EPYC).", "HSE06 single point, 2 runs (72 atoms, 3 k-points, cell with vacuum): 69 to 81 s each on 16 vCPUs (AMD EPYC).", "Together these used 27 vCPU-hours.", "These runs were for 7 cuts of its faces together."]}}